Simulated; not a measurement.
{"property": "binding of a point defect to a dislocation", "host": "ZnTe", "host_structure": "zinc-blende", "dislocation": "30° Shockley partial", "burgers_vector": "1/6⟨112⟩, 2.50 Å long", "line": "⟨110⟩", "glide_plane": "{111}", "core": "Zn core", "form": "glide set, unreconstructed", "defect": "O in place of Te", "series": ["Substitutes for Te, and its vacancy, at the 30° Shockley partial (Zn core) in ZnTe, by defect", "O in place of Te at the dislocations of ZnTe, by dislocation"], "definition": "The defect's energy in the perfect crystal less that at its best place found at the core, each over the same cell without it, so that a positive value means attraction. The defect is defined by the atoms added and removed, and may take any shape. The main value has the Fermi level at the middle of each method's own gap, and on each side the charge that HSE06 makes stable there, among those found. The cores' own bands keep their filling.", "cell": "A periodic cell of 576 atoms, 17.3 Å long along the line, has two straight dislocations of opposite sign, joined by a ribbon of intrinsic stacking fault. Each lies 21 Å from the nearest other, and the cell was strained to cancel its mean stress, except along the line. The two cores are chemically unlike, and can carry opposite charges, which shifts each one's electrostatic potential. One dislocation takes the defect.", "method": "Plane-wave PAW DFT in our DFT code, at 0 K, with no vibrations or spin–orbit coupling. Every run has a cutoff of 330 eV (the middle of its fade, and below the program's default for many elements), with our DFT code's larger frozen core for Te, and Gaussian smearing of 0.01 eV. r²SCAN relaxed the structures, at its own lattice. The values in HSE06 and a dielectric-dependent r²SCAN hybrid (12.7% exact exchange, which is 1/ε∞ in r²SCAN) are single points on those. Each supercell's energy follows our DFT code's search for lower electronic states, magnetic ones included. The reference is a perfect supercell of 576 atoms with the same length along the line. Forces are under 0.02 eV/Å, at the k-point (¼, ¼, ¼). Charged cells have Kumagai and Oba's correction, with r²SCAN's static permittivity (a mean of 10.5), and the two cells are aligned by the potential at the atoms farthest from the cores. A charge counts only where our own test finds its carriers bound to the defect, and not spread through the cell or along a core. A carrier that only a hybrid's own relaxation would trap is missed.", "search": "At the core the learned potential PET-MAD made 57 relaxations, from unlike sites and from random leaps. At each charge of the main search another learned potential relaxed 37 starts. DFT relaxed 25 structures: the lowest of those and some sites picked for their strain or bonding, and at other charges its own lowest and some with a bond opened. The perfect crystal was searched likewise, with 11 in DFT.", "known_errors": "This kind of calculation missed its small check against measurements. In Si, r²SCAN binds neutral O 44% and neutral B 90% more strongly than measured, and neutral Au 53% more weakly, though measurements average over sites. A weaker check of sites, mostly against images of nitride alloys, passed with 9 of 10: in eight cases in GaN, AlN and diamond (four from one experiment) r²SCAN puts the solute on the observed side of the core, as its size alone would, and in GaN it picks the dislocation that gathers more Al, but not the one that gathers more Mg. Binding energies in other hosts, and the charge levels, are unchecked. In 15 repeats, a cell with 1.8 times the atoms changed r²SCAN's binding by 0.025 eV (3%) on average, and by up to 0.08 eV (20%) for a charged dopant in GaAs. In 5, a longer line changed it by 0.016 eV (1%) on average. In 29 random cases, two searches from different seeds, one twice as wide and neither with exchanges of atoms, gave main values within 0.05 eV in 25. For a vacancy and an interstitial in SiC they differed by 0.6 and 0.7 eV (19 and 66%). In 6 cases the energy at some charge differed by over 0.1 eV, so the other charges and the levels are less sure. On 67 bindings in 14 semiconductors, r²SCAN in VASP differed by 0.024 eV (2%) on average, and at most by 0.18 eV (43%), for Cu in InP. That leaves out five in which VASP ended in another spin state, and those in which it gave no value. In 58 tests of r²SCAN, PBEsol and RPBE on small cells, these settings gave forces within 0.5% of those at 600 eV with the default cores.", "charge": {"at_the_core": 0, "in_the_perfect_crystal": 0}, "binding_energy_eV": {"r²SCAN": 0.69, "HSE06": 0.68, "dielectric-dependent r²SCAN hybrid": 0.74}, "by_charge": {"+2": {"r²SCAN at the core": "leaves holes in a band", "r²SCAN in the perfect crystal": "leaves holes in a band"}, "0": {"r²SCAN at the core": "3 Zn at 1.87–1.95 Å, 0.0 μB", "r²SCAN in the perfect crystal": "4 Zn at 2.09 Å, 0.0 μB", "binding_eV": {"r²SCAN": 0.69, "HSE06": 0.68}}, "−1": {"r²SCAN at the core": "3 Zn at 1.87–1.95 Å, 1.0 μB", "r²SCAN in the perfect crystal": "4 Zn at 2.05 Å, 1.0 μB", "binding_eV": {"r²SCAN": 1.12}}, "−2": {"r²SCAN at the core": "3 Zn at 1.87–1.93 Å, 0.0 μB", "r²SCAN in the perfect crystal": "3 Zn at 1.89–1.90 Å, 0.0 μB", "binding_eV": {"r²SCAN": 1.73, "HSE06": 1.8}}, "−3": {"r²SCAN at the core": "3 Zn at 1.87–1.93 Å, 1.0 μB, but not stable while the clean core is neutral, so the core itself may hold these carriers", "r²SCAN in the perfect crystal": "not calculated"}}, "charge_levels": {"about": "Transitions between the charges that count, in eV above the perfect crystal's valence edge, so with no shallow, hydrogen-like ones. HSE06 has only the charges that r²SCAN makes stable, or nearly so, in or near its gap, at the core or in the crystal. The core's are given only within the window in which the clean core stays neutral, as judged by the clean array's bands and by opening or forming a bond to trap two carriers, with like trials of one.", "r²SCAN": {"crystal's_gap": 1.8, "in_the_perfect_crystal": {"0/−2": 1.52}, "window": [0.44, 1.04], "at_the_core": {"0/−2": 1.0}, "binding_eV_with_the_Fermi_level_at_the_window's_ends": [0.69]}, "HSE06": {"crystal's_gap": 2.24, "in_the_perfect_crystal": {"0/−2": 1.93}, "window": [0.5, 1.39], "at_the_core": "none found", "binding_eV_with_the_Fermi_level_at_the_window's_ends": [0.68, 0.73]}}, "by_place": {"about": "r²SCAN's binding at each unlike place that it relaxed, with the charge 0 there and in the perfect crystal.", "columns": ["x from the core's middle (Å)", "y", "the clean site's volume (% over the crystal's)", "nearest atoms", "binding (eV)"], "rows": [[0.2, 2.6, -1.9, "3 Zn at 1.87–1.95 Å", 0.69], [0.0, 2.7, -1.9, "4 Zn at 1.96–2.12 Å", 0.57], [1.8, -1.2, 3.5, "3 Zn at 1.88–1.97 Å", 0.34], [2.3, -0.4, 3.5, "3 Zn at 1.89–1.96 Å", 0.32], [-10.0, 9.6, 0.0, "4 Zn at 2.08–2.10 Å", 0.0, "between the dislocations"], [-0.6, -4.6, 3.9, "4 Zn at 2.06–2.16 Å", -0.37]]}, "structures_in_r²SCAN": {"about": "Of the main states. Atoms are given in Å from the guest, with z along the line, and at the core y normal to {111}. The crystal's nearest neighbours are 2.65 Å apart. A Löwdin charge depends on its basis, and suits only a comparison of the two places.", "clean_core": {"period_ang": 4.32, "in_8.65_ang_of_line": {"rings_of_3_4_5_or_7_atoms": {}, "atoms_without_their_four_usual_neighbours": {"Zn bonded to 3 Te": 2}}, "shortest_and_longest_bonds_ang": {"Zn–Te": [2.56, 2.72]}, "least_and_greatest_bond_angle_deg": [93, 125]}, "at_the_core": {"ang_from_the_core's_middle": 2.6, "side": "the extra half-plane's (compressed)", "clean_site's_Voronoi_volume_percent_over_the_crystal's": -1.9, "clean_site's_neighbours": {"Zn": 4}, "nearest_atoms": "3 Zn at 1.87–1.95 Å", "ang_off_its_site": 0.64, "host_atoms_that_moved_over_0.3_bonds": 0, "Lowdin_charge_e": -1.27, "moment_added_to_the_cell_muB": 0.0, "atoms": ["O 0.00 0.00 0.00", "Zn -0.18 -1.84 0.30", "Zn -1.20 0.84 -1.27", "Zn 1.79 0.77 0.15", "Te -0.23 0.14 -3.73", "Te 3.38 -0.02 -1.91", "Zn -1.82 1.18 3.22", "Te 1.84 -3.47 -0.13", "Te 3.22 0.00 2.29", "Te -3.75 0.02 -1.27", "Te 2.16 3.42 0.34", "Te -1.46 3.48 -1.55", "Te -2.24 -3.34 1.10", "Zn -0.24 -2.41 -3.83", "Zn 3.18 -2.62 2.06", "Zn -3.70 -2.60 -1.04", "Zn 3.23 -2.63 -2.24", "Zn 2.26 0.94 -4.07"]}, "in_the_perfect_crystal": {"nearest_atoms": "4 Zn at 2.09 Å", "ang_off_its_site": 0.0, "host_atoms_that_moved_over_0.3_bonds": 0, "Lowdin_charge_e": -1.22, "moment_added_to_the_cell_muB": 0.0, "relaxation_volume_from_the_cell's_pressure_ang3": -45.5, "atoms": ["O 0.00 0.00 0.00", "Zn 0.00 -2.09 0.00", "Zn 1.97 0.70 0.00", "Zn -0.98 0.69 1.71", "Zn -0.98 0.69 -1.71", "Te -3.59 0.00 -2.09", "Te -3.59 0.00 2.09", "Te 1.19 -3.40 2.08", "Te -1.20 3.39 2.09", "Te -1.20 3.39 -2.09", "Te 3.60 0.01 -2.08", "Te 1.19 -3.40 -2.08", "Te 3.60 0.01 2.08", "Te -2.39 -3.40 0.00", "Te 2.41 3.39 0.00", "Te -0.01 0.01 4.18", "Te -0.01 0.01 -4.18"]}}, "run_times": ["r²SCAN relaxation of the host alone in the dipole's cell, with a search for lower electronic states, in our DFT code (576 atoms): 57 s on one H100.", "a search of a defect's sites and shapes, with the learned potential PET-MAD, 2 runs (576 atoms): 222 to 286 s each on 16 vCPUs (AMD EPYC 9755).", "r²SCAN relaxation of the defect in the dipole's cell, with a search for lower electronic states, in our DFT code, 25 runs (576 atoms): 55 to 350 s each on one H100.", "relaxations with a learned potential, and not DFT, 9 runs (576 atoms): 5 to 13 s each on one shared H100.", "r²SCAN relaxation of the host after the guest has left, in the dipole's cell, with a search for lower electronic states, in our DFT code, 8 runs (576 atoms): 59 to 110 s each on one H100.", "HSE06 single point of the defect in the dipole's cell, with a search for lower electronic states, in our DFT code, 4 runs (576 atoms): 137 to 156 s each on one H100.", "HSE06 single point of the host alone in the dipole's cell, with a search for lower electronic states, in our DFT code (576 atoms): 124 s on one H100.", "r²SCAN relaxation of carriers that the clean core traps, in the dipole's cell, with a search for lower electronic states, in our DFT code, 6 runs (576 atoms): 71 to 359 s each on one H100.", "HSE06 single point of carriers that the clean core traps, in the dipole's cell, with a search for lower electronic states, in our DFT code, 3 runs (576 atoms): 129 to 148 s each on one H100.", "dielectric-dependent r²SCAN hybrid single point of the defect in the dipole's cell, with a search for lower electronic states, in our DFT code (576 atoms): 206 s on one H100.", "dielectric-dependent r²SCAN hybrid single point of the host alone in the dipole's cell, with a search for lower electronic states, in our DFT code (576 atoms): 190 s on one H100.", "r²SCAN relaxation of the host alone in the perfect supercell, with a search for lower electronic states, in our DFT code (576 atoms): 49 s on one H100.", "r²SCAN relaxation of the defect in the perfect supercell, with a search for lower electronic states, in our DFT code, 11 runs (576 atoms): 54 to 207 s each on one H100.", "HSE06 single point of the defect in the perfect supercell, with a search for lower electronic states, in our DFT code, 3 runs (576 atoms): 135 to 149 s each on one H100.", "HSE06 single point of the host alone in the perfect supercell, with a search for lower electronic states, in our DFT code (576 atoms): 127 s on one H100.", "dielectric-dependent r²SCAN hybrid single point of the defect in the perfect supercell, with a search for lower electronic states, in our DFT code (576 atoms): 179 s on one H100.", "dielectric-dependent r²SCAN hybrid single point of the host alone in the perfect supercell, with a search for lower electronic states, in our DFT code (576 atoms): 191 s on one H100."]}